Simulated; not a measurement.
{"formula": "Ba4ZnIn3", "space_group": "P4/mmm", "property": "optical response and colour of a metal", "method": {"name": "r²SCAN", "program": "dft", "known_error": "In our tests on 21 metals, its reflectance near 633 nm missed the measured one by 4 percentage points in the median, but by 19 to 28 in copper, TiN and AuAl₂, and in an earlier test by 38 in VN."}, "notes": ["The spectrum is that of independent particles, without local fields or spin–orbit coupling. The free electrons' damping isn't calculated, but taken as 0.1 eV. The transitions between bands are smeared by 0.1 eV, and their lifetimes, which would smooth peaks and dips, are left out.", "A reflectance is a flat surface's at normal incidence, and the colour is that of its mirror reflection in daylight. They and ε are means over polarisations. The film is free-standing and has that mean ε, and the sunlight is AM1.5G. The sphere is far smaller than the wavelength, and a value for a range is a mean over photon energy.", "The lowest plasmon is taken as the first energy at which ε₁ rises through zero with an ε₂ under 2, or under 5 if that zero is sharp. The strongest peak of energy loss can lie far higher. Over 8 eV ε₁ often grazes zero, so the plasmon can be many eV wide, and another zero could have counted. Its energy hasn't been tested against measurement."], "structure": {"cell": {"a": 4.211, "c": 16.981}, "sites": [["Ba", "2g", 0, 0, 0.1189], ["Ba", "2g", 0, 0, 0.3729], ["Zn", "1c", 0.5, 0.5, 0], ["In", "1d", 0.5, 0.5, 0.5], ["In", "2h", 0.5, 0.5, 0.2465]], "relaxed_in": "r²SCAN", "starting_structure": "a calculated one from the Alexandria database"}, "values": {"unscreened_plasma_energy_of_free_electrons_eV": 3.92, "least_unscreened_plasma_energy_over_polarisations_eV": 3.31, "polarisation_of_plasmon_and_onset": "across c", "lowest_plasmon_eV": 8.63, "interband_onset_eV": null, "reflectance_percent": {"450 nm": 64, "550 nm": 64, "633 nm": 65, "650 nm": 64}, "permittivity_at_633_nm": {"ε1": -9.6, "ε2": 15}, "interband_ε2": {"0.5 eV": 46, "0.75 eV": 33, "1 eV": 22, "1.25 eV": 18, "1.5 eV": 21, "2 eV": 14, "3 eV": 3.7, "5 eV": 3.4}, "plasmonic_quality_−ε1/ε2_at_633_nm": 0.65, "colour_CIELAB": {"L*": 84, "a*": 0, "b*": 2, "C*": 2}, "sunlight_absorbed_by_an_opaque_piece_percent": 37, "daylight_through_a_10_nm_film_percent": 36, "width_of_hyperbolic_range_eV": 0.0, "absorption_of_a_small_sphere_in_water_um2_per_um3": {"400 to 700 nm": 37, "700 to 1350 nm": 6.7}, "mean_interband_ε2_from_800_to_2500_nm": 26}, "ground_state": {"method": "r²SCAN", "program": "dft", "energy_above_hull_meV_per_atom": 63, "magnetic_order": "none"}, "notes_on_the_results": {"notes": ["The free electrons' plasma energy is 3.92 eV (4.2 across c and 3.3 along c). The plasmon is given for light polarised across c, where the crystal conducts best. With the transitions between bands, the lowest plasmon lies at 8.63 eV, where that polarisation's ε₁ rises through zero and ε₂, with the free electrons' part, is 0.72.", "Up to 8 eV, the mean ε₂ of the transitions between bands has a local peak of 5.8 at 4.4 eV. For light polarised across c, the ε₂ of the transitions between bands is already over 1 at 0.3 eV, the lowest energy that is looked at, so no onset is given. A clear window, in which it stays under 1 just above the plasmon, is looked for only where the plasmon lies under 5 eV.", "Between 0.5 and 5 eV, a small sphere of it in water absorbs with its most prominent peak at 3.05 eV, where its cross-section for each volume is 88 μm² per μm³ and ε is −3.5 + 3.5i for the polarisation that absorbs most. By 5 eV that cross-section has risen further, to 122. The sphere's plasmon needs ε₁ near −3.5 and a small ε₂.", "From 4.06 eV to 4.20 eV, ε₁ is negative for one polarisation and positive for another. But to count as hyperbolic it has to be larger in size than ε₂ in both, and no such range is 0.05 eV wide. Within that stretch it comes nearest at 4.12 eV, where ε is −0.35 + 4.4i across c and 0.18 + 4.7i along c."]}, "run_times": {"this_property": ["r²SCAN single point with independent-particle optics (8 atoms, 200 k-points, 150 bands, k·p interpolation between the k-points): 80 s on 4 vCPUs (AMD EPYC)."]}}